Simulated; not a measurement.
{"material": "HfC on Ge(001)", "family": "metallic compounds on silicon and germanium", "design": {"semiconductor": "Ge", "face": "(001)", "contact": "HfC"}, "name": "HfC on Ge(001)", "semiconductor": "Ge", "semiconductor_face": "(001)", "contact": "HfC", "contact_structure": "rock salt", "contact_space_group": "Fm-3m", "spin": "none, so any magnetic order is left out", "terminating_element": null, "segregated_element": null, "method": "Periodic cells of alternating semiconductor and contact, each with two interfaces and its own orientation of the contact, which takes the strain. The learned potential PET-MAD chose each cell's endings and arrangement. Our DFT code then relaxed all but the semiconductor's middle in r²SCAN (PAW, 480 eV). A barrier joins r²SCAN's Fermi level to the bulk's HSE06 band edges through the electrostatic potential in that middle, with spin–orbit coupling in the valence edge. It and the interface energy are means of the cell's two interfaces. The interface energy is against the bulk semiconductor and the strained contact, whose strain energy is the learned potential's, at the chemical potentials given, which are in the middle of any range that is left free, and against the pure element for any added atoms. That with no reservoir has each cell at the potentials that favour it least, of those that the two crystals allow. A relaxation has settled once its forces are under 0.12 eV/Å and the next step promises under 0.03 eV, or once they are under 0.35 eV/Å and two steps have gained under 0.03 eV.", "check_against_measurements": {"summary": "This method failed its comparison with measurements on such contacts. Against published barriers of 12 compound contacts on Si and Ge, half of them sputtered nitrides and most with one reading, it was 0.30 eV off (root mean square). The difference between two contacts was 0.36 eV off, which is worse than the 0.26 eV of predicting none, and had the right sign in only 7 of 18 pairs that differ by 0.2 eV or more. Three of the nitrides, including the worst miss, had an amorphous layer at the interface, which the calculation lacks, but it fails without them too. SiGe and interface energies are unchecked. So these values are this method's, and aren't known to be a real contact's.", "properties": {}}, "known_limit": "In the comparison with measurements, six of the seven contacts on Ge whose electron barriers were calculated under 0.35 eV measure 0.49 to 0.60 eV. So a low calculated electron barrier on Ge, or a high one for holes, is probably not a real contact's.", "notes": ["every interface is clean and at 0 K; the search lets the outer 3 to 4 Å of each crystal mix, which for a reactive metal can take up most or all of the contact, as that may be only 11 Å thick", "the search is short and can miss the lowest arrangement, and the barriers have no image lowering or band bending", "the k-mesh is shifted to leave out the zone's centre, so states at a band's very edge aren't sampled; a negative barrier means that the Fermi level lies in the band, and its size is rough", "VASP supplied the band edges' small steps from the k-mesh to the true extrema, and the spin–orbit shift"], "electron_barrier_eV": 0.54, "hole_barrier_eV": 0.11, "hse06_band_gap_eV": 0.65, "interface_energy_J_per_m2": 1.11, "interface_energy_with_no_reservoir_J_per_m2": 2.1, "values_are": "means over the cells", "cells_without_a_result": 0, "barrier_standard_error_eV": 0.1, "barrier_standard_error_is": "from the 0.14 eV by which such a contact's cells usually scatter", "chemical_potentials_against_the_elements_eV": {"Ge": 0.0, "Hf": -1.14, "C": -1.14}, "cells": [{"contact_face": "(111)", "contact_strains_percent": [3.8, -0.1], "area_angstrom2": 48.3, "formula": "C25Ge48Hf30", "electron_barrier_eV": 0.53, "hole_barrier_eV": 0.13, "interface_energy_J_per_m2": 0.97, "rough_electron_barriers_at_the_semiconductors_upper_and_lower_faces_from_the_field_in_its_middle_eV": [0.44, 0.61], "k_mesh": [6, 4, 1], "largest_force_eV_per_angstrom": 0.046, "relaxation_settled": true, "thickest_mixed_layer_angstrom": 0.0, "contact_atoms": 55, "contact_atoms_over_3.6_angstrom_from_the_semiconductors": 42, "structure_from_the_learned_potential": {"lattice_angstrom": [[4.013, 4.013, 0.0], [-8.027, 4.013, 0.0], [3.082, 1.457, 37.772]], "species": ["Hf", "Hf", "Hf", "Hf", "Hf", "C", "C", "C", "C", "C", "Hf", "Hf", "Hf", "Hf", "Hf", "Ge", "Ge", "Ge", "Ge", "Ge", "Ge", "Ge", "Ge", "Ge", "Ge", "Ge", "Ge", "Ge", "Ge", "Ge", "Ge", "Ge", "Ge", "Ge", "Ge", "Ge", "Ge", "Ge", "Ge", "Ge", "Ge", "Ge", "Ge", "Ge", "Ge", "Ge", "Ge", "Ge", "Ge", "Ge", "Ge", "Ge", "Ge", "Ge", "Ge", "Ge", "Ge", "Ge", "Ge", "Ge", "Ge", "Ge", "Ge", "Hf", "Hf", "Hf", "Hf", "Hf", "C", "C", "C", "C", "C", "Hf", "Hf", "Hf", "Hf", "Hf", "C", "C", "C", "C", "C", "Hf", "Hf", "Hf", "Hf", "Hf", "C", "C", "C", "C", "C", "Hf", "Hf", "Hf", "Hf", "Hf", "C", "C", "C", "C", "C"], "cartesian_positions_angstrom": [[-4.15, 3.75, -15.094], [-0.928, 4.561, -15.078], [-3.34, 6.976, -15.076], [-1.719, 1.35, -15.051], [1.478, 2.164, -15.05], [-2.238, 3.215, -13.654], [-1.458, 6.443, -13.667], [-4.704, 5.658, -13.639], [0.969, 4.023, -13.594], [0.135, 0.834, -13.584], [-2.834, 5.076, -12.554], [-3.595, 1.899, -12.51], [-0.395, 2.72, -12.453], [-6.015, 4.272, -12.489], [2.841, 3.463, -12.439], [-3.348, 6.653, -10.421], [-1.152, 5.126, -10.398], [-4.102, 3.582, -10.422], [1.34, 2.133, -10.218], [-1.652, 1.829, -10.112], [-6.146, 4.131, -8.82], [1.976, 3.933, -8.606], [-1.906, 3.782, -8.508], [-4.062, 4.055, -7.203], [3.99, 4.001, -7.133], [0.051, 4.0, -7.04], [-4.008, 6.021, -5.698], [0.007, 1.98, -5.67], [-0.009, 6.064, -5.707], [-2.007, 2.007, -4.257], [-2.007, 6.02, -4.257], [-6.02, 6.02, -4.257], [-2.007, 4.013, -2.838], [-6.02, 4.013, -2.838], [2.007, 4.013, -2.838], [0.0, 0.0, -1.419], [0.0, 4.013, -1.419], [-4.013, 4.013, -1.419], [0.0, 2.007, 0.0], [0.0, 6.02, 0.0], [-4.013, 6.02, 0.0], [-2.007, 6.02, 1.419], [2.007, 2.007, 1.419], [-2.007, 2.007, 1.419], [-6.02, 4.013, 2.838], [2.007, 4.013, 2.838], [-2.007, 4.013, 2.838], [0.0, 4.013, 4.257], [-4.013, 4.013, 4.257], [-8.027, 4.013, 4.257], [0.039, 6.016, 5.722], [-3.992, 6.012, 5.634], [-0.071, 2.017, 5.711], [-6.014, 5.974, 6.981], [-2.006, 6.019, 7.075], [-2.026, 2.037, 7.292], [2.166, 3.853, 8.484], [-5.992, 4.024, 8.483], [-2.123, 4.177, 8.712], [-3.888, 7.721, 9.981], [-4.19, 4.672, 10.04], [0.651, 3.017, 10.192], [-0.606, 5.321, 10.248], [-5.54, 3.087, 12.198], [-2.35, 3.93, 12.21], [-4.795, 6.332, 12.25], [0.051, 1.484, 12.301], [0.831, 4.691, 12.365], [-2.909, 5.762, 13.345], [-6.125, 4.959, 13.368], [-3.728, 2.596, 13.398], [2.723, 4.153, 13.431], [-0.517, 3.365, 13.441], [-4.248, 4.437, 14.818], [-3.432, 7.641, 14.833], [-1.047, 5.249, 14.847], [-1.83, 2.046, 14.853], [1.385, 2.83, 14.866], [0.031, 1.482, 16.106], [-4.784, 6.302, 16.1], [-2.384, 3.901, 16.103], [0.829, 4.7, 16.106], [-5.589, 3.096, 16.098], [-3.716, 2.559, 17.456], [-0.502, 3.364, 17.462], [-6.122, 4.965, 17.459], [-2.917, 5.769, 17.456], [2.709, 4.168, 17.461], [-1.848, 2.019, 18.772], [1.362, 2.822, 18.772], [-4.258, 4.426, 18.771], [-1.046, 5.229, 18.77], [-3.454, 7.637, 18.772], [-5.6, 3.085, 20.084], [-2.39, 3.886, 20.079], [0.024, 1.482, 20.09], [-4.795, 6.299, 20.089], [0.825, 4.69, 20.086], [-3.728, 2.55, 21.436], [-0.511, 3.35, 21.438], [-6.136, 4.957, 21.443], [-2.929, 5.762, 21.436], [2.697, 4.153, 21.443]]}, "structure_relaxed_in_r2scan": {"lattice_angstrom": [[4.013, 4.013, 0.0], [-8.027, 4.013, 0.0], [3.1, 1.47, 37.762]], "species": ["Hf", "Hf", "Hf", "Hf", "Hf", "C", "C", "C", "C", "C", "Hf", "Hf", "Hf", "Hf", "Hf", "Ge", "Ge", "Ge", "Ge", "Ge", "Ge", "Ge", "Ge", "Ge", "Ge", "Ge", "Ge", "Ge", "Ge", "Ge", "Ge", "Ge", "Ge", "Ge", "Ge", "Ge", "Ge", "Ge", "Ge", "Ge", "Ge", "Ge", "Ge", "Ge", "Ge", "Ge", "Ge", "Ge", "Ge", "Ge", "Ge", "Ge", "Ge", "Ge", "Ge", "Ge", "Ge", "Ge", "Ge", "Ge", "Ge", "Ge", "Ge", "Hf", "Hf", "Hf", "Hf", "Hf", "C", "C", "C", "C", "C", "Hf", "Hf", "Hf", "Hf", "Hf", "C", "C", "C", "C", "C", "Hf", "Hf", "Hf", "Hf", "Hf", "C", "C", "C", "C", "C", "Hf", "Hf", "Hf", "Hf", "Hf", "C", "C", "C", "C", "C"], "cartesian_positions_angstrom": [[-4.159, 3.739, -15.106], [-0.936, 4.552, -15.08], [-3.351, 6.967, -15.088], [-1.729, 1.348, -15.056], [1.47, 2.16, -15.059], [-2.254, 3.214, -13.662], [-1.465, 6.448, -13.672], [-4.712, 5.651, -13.625], [0.955, 4.018, -13.598], [0.138, 0.82, -13.582], [-2.842, 5.071, -12.556], [-3.602, 1.893, -12.504], [-0.396, 2.707, -12.436], [-6.03, 4.266, -12.477], [2.823, 3.461, -12.418], [-3.371, 6.63, -10.408], [-1.149, 5.104, -10.397], [-4.067, 3.579, -10.41], [1.298, 2.152, -10.206], [-1.673, 1.846, -10.104], [-6.13, 4.136, -8.803], [1.978, 3.935, -8.588], [-1.907, 3.794, -8.478], [-4.066, 4.066, -7.185], [3.998, 3.998, -7.132], [0.052, 4.002, -7.02], [-4.005, 6.024, -5.681], [0.009, 1.978, -5.662], [-0.008, 6.068, -5.692], [-2.007, 2.007, -4.257], [-2.007, 6.02, -4.257], [-6.02, 6.02, -4.257], [-2.007, 4.013, -2.838], [-6.02, 4.013, -2.838], [2.007, 4.013, -2.838], [0.0, 0.0, -1.419], [0.0, 4.013, -1.419], [-4.013, 4.013, -1.419], [0.0, 2.007, 0.0], [0.0, 6.02, 0.0], [-4.013, 6.02, 0.0], [-2.007, 6.02, 1.419], [2.007, 2.007, 1.419], [-2.007, 2.007, 1.419], [-6.02, 4.013, 2.838], [2.007, 4.013, 2.838], [-2.007, 4.013, 2.838], [0.0, 4.013, 4.257], [-4.013, 4.013, 4.257], [-8.027, 4.013, 4.257], [0.037, 6.017, 5.711], [-3.995, 6.017, 5.619], [-0.06, 2.016, 5.709], [-6.0, 5.987, 6.984], [-2.013, 6.032, 7.044], [-2.025, 2.038, 7.284], [2.15, 3.86, 8.505], [-5.991, 4.021, 8.467], [-2.12, 4.188, 8.66], [-3.879, 7.824, 10.001], [-4.184, 4.632, 10.031], [0.622, 2.99, 10.196], [-0.588, 5.32, 10.23], [-5.552, 3.087, 12.184], [-2.361, 3.91, 12.208], [-4.806, 6.315, 12.215], [0.045, 1.485, 12.309], [0.832, 4.695, 12.371], [-2.915, 5.754, 13.335], [-6.135, 4.953, 13.366], [-3.727, 2.589, 13.39], [2.713, 4.144, 13.422], [-0.517, 3.371, 13.438], [-4.251, 4.43, 14.82], [-3.44, 7.63, 14.834], [-1.054, 5.248, 14.854], [-1.835, 2.041, 14.872], [1.384, 2.825, 14.882], [0.027, 1.484, 16.099], [-4.789, 6.299, 16.09], [-2.385, 3.901, 16.097], [0.829, 4.699, 16.101], [-5.592, 3.091, 16.092], [-3.723, 2.561, 17.455], [-0.507, 3.364, 17.464], [-6.125, 4.96, 17.457], [-2.918, 5.766, 17.451], [2.708, 4.164, 17.467], [-1.847, 2.02, 18.768], [1.365, 2.824, 18.77], [-4.257, 4.428, 18.766], [-1.046, 5.232, 18.766], [-3.451, 7.639, 18.766], [-5.6, 3.086, 20.072], [-2.387, 3.886, 20.067], [0.027, 1.486, 20.082], [-4.792, 6.301, 20.079], [0.828, 4.69, 20.071], [-3.722, 2.558, 21.434], [-0.505, 3.356, 21.43], [-6.13, 4.963, 21.443], [-2.924, 5.767, 21.436], [2.706, 4.158, 21.44]]}}, {"contact_face": "(111)", "contact_strains_percent": [-0.1, -3.9], "area_angstrom2": 80.5, "formula": "C45Ge73Hf54", "electron_barrier_eV": 0.56, "hole_barrier_eV": 0.09, "interface_energy_J_per_m2": 1.26, "depth_of_the_deepest_atom_whose_bonding_differs_from_the_bulks_angstrom": 4.2, "k_mesh": [6, 2, 1], "largest_force_eV_per_angstrom": 0.088, "relaxation_settled": true, "thickest_mixed_layer_angstrom": 0.0, "contact_atoms": 99, "contact_atoms_over_3.6_angstrom_from_the_semiconductors": 81, "structure_from_the_learned_potential": {"lattice_angstrom": [[4.013, 4.013, 0.0], [-12.04, 8.027, 0.0], [-2.696, -0.447, 35.715]], "species": ["Hf", "Hf", "Hf", "Hf", "Hf", "Hf", "Hf", "Hf", "Hf", "C", "C", "C", "C", "C", "C", "C", "C", "C", "Hf", "Hf", "Hf", "Hf", "Hf", "Hf", "Hf", "Hf", "Hf", "Ge", "Ge", "Ge", "Ge", "Ge", "Ge", "Ge", "Ge", "Ge", "Ge", "Ge", "Ge", "Ge", "Ge", "Ge", "Ge", "Ge", "Ge", "Ge", "Ge", "Ge", "Ge", "Ge", "Ge", "Ge", "Ge", "Ge", "Ge", "Ge", "Ge", "Ge", "Ge", "Ge", "Ge", "Ge", "Ge", "Ge", "Ge", "Ge", "Ge", "Ge", "Ge", "Ge", "Ge", "Ge", "Ge", "Ge", "Ge", "Ge", "Ge", "Ge", "Ge", "Ge", "Ge", "Ge", "Ge", "Ge", "Ge", "Ge", "Ge", "Ge", "Ge", "Ge", "Ge", "Ge", "Ge", "Ge", "Ge", "Ge", "Ge", "Ge", "Ge", "Ge", "Hf", "Hf", "Hf", "Hf", "Hf", "Hf", "Hf", "Hf", "Hf", "C", "C", "C", "C", "C", "C", "C", "C", "C", "Hf", "Hf", "Hf", "Hf", "Hf", "Hf", "Hf", "Hf", "Hf", "C", "C", "C", "C", "C", "C", "C", "C", "C", "Hf", "Hf", "Hf", "Hf", "Hf", "Hf", "Hf", "Hf", "Hf", "C", "C", "C", "C", "C", "C", "C", "C", "C", "Hf", "Hf", "Hf", "Hf", "Hf", "Hf", "Hf", "Hf", "Hf", "C", "C", "C", "C", "C", "C", "C", "C", "C"], "cartesian_positions_angstrom": [[-7.994, 9.612, -13.851], [-11.115, 8.73, -13.852], [-0.421, 6.046, -13.843], [1.815, 3.819, -13.842], [-1.304, 2.927, -13.843], [-3.539, 5.158, -13.825], [-8.88, 6.489, -13.834], [-2.647, 8.281, -13.807], [-5.758, 7.38, -13.81], [-8.454, 11.405, -12.431], [-9.33, 8.291, -12.418], [-4.885, 3.828, -12.392], [-1.747, 4.708, -12.399], [1.369, 5.574, -12.403], [0.474, 2.477, -12.401], [-6.2, 9.153, -12.388], [-3.998, 6.945, -12.352], [-7.103, 6.029, -12.342], [-6.667, 10.973, -11.26], [-3.093, 3.345, -11.237], [-9.76, 10.086, -11.207], [-2.189, 6.511, -11.194], [0.028, 4.262, -11.206], [-7.561, 7.844, -11.211], [-0.836, 1.154, -11.195], [-5.288, 5.608, -11.135], [-4.442, 8.748, -11.136], [-1.483, 2.806, -9.055], [-10.816, 8.714, -9.064], [-7.965, 9.747, -9.1], [-3.031, 5.012, -9.051], [-9.234, 6.555, -9.021], [-0.534, 6.063, -9.049], [-5.894, 7.278, -8.867], [2.059, 3.921, -8.812], [-6.234, 4.344, -8.778], [-7.87, 7.85, -7.333], [-0.009, 3.985, -7.354], [-4.116, 8.006, -7.23], [-4.268, 4.116, -7.125], [3.918, 4.035, -7.088], [-0.008, 2.051, -5.677], [-8.026, 5.955, -5.678], [-8.001, 9.944, -5.723], [0.009, 6.011, -5.741], [-4.029, 6.082, -5.653], [-6.02, 10.033, -4.257], [-2.007, 6.02, -4.257], [-6.02, 6.02, -4.257], [2.007, 2.007, -4.257], [-2.007, 2.007, -4.257], [-10.033, 8.027, -2.838], [-2.007, 8.027, -2.838], [-6.02, 8.027, -2.838], [2.007, 4.013, -2.838], [-2.007, 4.013, -2.838], [-4.013, 8.027, -1.419], [0.0, 4.013, -1.419], [-4.013, 4.013, -1.419], [-8.027, 8.027, -1.419], [4.013, 4.013, -1.419], [-8.027, 6.02, 0.0], [0.0, 6.02, 0.0], [-4.013, 6.02, 0.0], [-8.027, 10.033, 0.0], [0.0, 2.007, 0.0], [-2.007, 6.02, 1.419], [2.007, 2.007, 1.419], [-2.007, 2.007, 1.419], [-6.02, 6.02, 1.419], [-6.02, 10.033, 1.419], [-2.007, 8.027, 2.838], [2.007, 4.013, 2.838], [-2.007, 4.013, 2.838], [-6.02, 8.027, 2.838], [-10.033, 8.027, 2.838], [0.0, 4.013, 4.257], [-8.027, 8.027, 4.257], [4.013, 4.013, 4.257], [-4.013, 4.013, 4.257], [-4.013, 8.027, 4.257], [0.015, 6.011, 5.744], [-7.925, 10.009, 5.726], [-0.045, 2.016, 5.675], [-4.078, 6.036, 5.65], [-7.956, 6.021, 5.678], [1.985, 2.093, 7.08], [-5.995, 6.118, 7.231], [-2.115, 6.262, 7.114], [-1.976, 2.015, 7.356], [-5.84, 9.885, 7.327], [-2.336, 8.223, 8.764], [2.102, 3.948, 8.797], [-5.27, 7.904, 8.856], [-0.046, 6.567, 9.044], [-8.553, 7.245, 9.009], [-3.013, 5.04, 9.048], [-7.744, 9.979, 9.096], [-10.73, 8.807, 9.057], [-0.789, 3.509, 9.041], [-6.749, 6.46, 11.13], [-3.606, 7.304, 11.133], [-2.261, 1.992, 11.195], [0.847, 2.852, 11.189], [-5.845, 9.578, 11.204], [-8.087, 11.776, 11.204], [-4.511, 4.207, 11.192], [-1.343, 5.112, 11.229], [-8.974, 8.683, 11.255], [-4.032, 9.118, 12.336], [-4.947, 6.014, 12.347], [-7.155, 8.215, 12.383], [-0.479, 1.541, 12.393], [0.439, 4.661, 12.394], [-2.708, 3.762, 12.392], [-1.828, 6.901, 12.386], [-10.307, 7.33, 12.412], [-9.407, 10.467, 12.426], [-5.381, 7.776, 13.804], [-6.281, 4.666, 13.8], [-8.503, 6.883, 13.828], [-3.156, 5.558, 13.818], [-0.925, 3.323, 13.833], [2.195, 4.216, 13.834], [-0.03, 6.453, 13.834], [-10.743, 9.118, 13.845], [-7.612, 10.01, 13.845], [-4.486, 4.231, 15.127], [-1.364, 5.122, 15.133], [-6.709, 6.456, 15.124], [-3.591, 7.351, 15.122], [-8.942, 8.676, 15.142], [-5.815, 9.57, 15.134], [0.866, 2.889, 15.144], [-8.051, 11.802, 15.146], [-2.254, 2.001, 15.141], [-4.03, 9.135, 16.503], [-4.925, 6.017, 16.5], [-10.272, 7.348, 16.513], [-7.15, 8.241, 16.508], [-0.465, 1.556, 16.512], [-9.383, 10.471, 16.513], [-2.696, 3.792, 16.505], [0.426, 4.681, 16.508], [-1.805, 6.912, 16.501], [-6.256, 4.686, 17.853], [-3.136, 5.58, 17.851], [-8.483, 6.909, 17.857], [-5.363, 7.804, 17.855], [-10.712, 9.14, 17.856], [-7.591, 10.029, 17.857], [-0.905, 3.349, 17.852], [2.218, 4.237, 17.854], [-0.015, 6.472, 17.851], [-5.798, 9.594, 19.207], [-6.693, 6.477, 19.207], [-8.028, 11.824, 19.198], [-8.919, 8.701, 19.204], [-2.234, 2.021, 19.194], [0.89, 2.911, 19.196], [-4.467, 4.251, 19.198], [-1.344, 5.144, 19.196], [-3.574, 7.372, 19.203], [-4.017, 9.154, 20.585], [-4.91, 6.037, 20.579], [-10.252, 7.364, 20.576], [-7.136, 8.257, 20.585], [-0.444, 1.575, 20.562], [-9.358, 10.491, 20.568], [-2.681, 3.806, 20.565], [0.444, 4.699, 20.563], [-1.788, 6.929, 20.573]]}, "structure_relaxed_in_r2scan": {"lattice_angstrom": [[4.013, 4.013, 0.0], [-12.04, 8.027, 0.0], [-2.693, -0.448, 35.706]], "species": ["Hf", "Hf", "Hf", "Hf", "Hf", "Hf", "Hf", "Hf", "Hf", "C", "C", "C", "C", "C", "C", "C", "C", "C", "Hf", "Hf", "Hf", "Hf", "Hf", "Hf", "Hf", "Hf", "Hf", "Ge", "Ge", "Ge", "Ge", "Ge", "Ge", "Ge", "Ge", "Ge", "Ge", "Ge", "Ge", "Ge", "Ge", "Ge", "Ge", "Ge", "Ge", "Ge", "Ge", "Ge", "Ge", "Ge", "Ge", "Ge", "Ge", "Ge", "Ge", "Ge", "Ge", "Ge", "Ge", "Ge", "Ge", "Ge", "Ge", "Ge", "Ge", "Ge", "Ge", "Ge", "Ge", "Ge", "Ge", "Ge", "Ge", "Ge", "Ge", "Ge", "Ge", "Ge", "Ge", "Ge", "Ge", "Ge", "Ge", "Ge", "Ge", "Ge", "Ge", "Ge", "Ge", "Ge", "Ge", "Ge", "Ge", "Ge", "Ge", "Ge", "Ge", "Ge", "Ge", "Ge", "Hf", "Hf", "Hf", "Hf", "Hf", "Hf", "Hf", "Hf", "Hf", "C", "C", "C", "C", "C", "C", "C", "C", "C", "Hf", "Hf", "Hf", "Hf", "Hf", "Hf", "Hf", "Hf", "Hf", "C", "C", "C", "C", "C", "C", "C", "C", "C", "Hf", "Hf", "Hf", "Hf", "Hf", "Hf", "Hf", "Hf", "Hf", "C", "C", "C", "C", "C", "C", "C", "C", "C", "Hf", "Hf", "Hf", "Hf", "Hf", "Hf", "Hf", "Hf", "Hf", "C", "C", "C", "C", "C", "C", "C", "C", "C"], "cartesian_positions_angstrom": [[-7.998, 9.611, -13.867], [-11.117, 8.726, -13.859], [-0.419, 6.048, -13.865], [1.819, 3.815, -13.856], [-1.3, 2.924, -13.865], [-3.545, 5.162, -13.843], [-8.878, 6.488, -13.85], [-2.653, 8.277, -13.821], [-5.758, 7.377, -13.819], [-8.445, 11.405, -12.448], [-9.324, 8.295, -12.427], [-4.878, 3.828, -12.414], [-1.74, 4.712, -12.419], [1.372, 5.573, -12.406], [0.475, 2.483, -12.421], [-6.198, 9.145, -12.385], [-3.993, 6.943, -12.373], [-7.105, 6.032, -12.351], [-6.663, 10.97, -11.281], [-3.086, 3.351, -11.265], [-9.755, 10.099, -11.196], [-2.19, 6.521, -11.198], [0.031, 4.247, -11.226], [-7.559, 7.831, -11.218], [-0.834, 1.152, -11.182], [-5.29, 5.605, -11.127], [-4.431, 8.727, -11.113], [-1.429, 2.807, -9.068], [-10.87, 8.732, -9.074], [-7.95, 9.802, -9.086], [-3.043, 4.998, -9.056], [-9.228, 6.602, -9.03], [-0.498, 6.147, -9.059], [-5.869, 7.215, -8.868], [2.043, 3.83, -8.817], [-6.245, 4.346, -8.802], [-7.836, 7.878, -7.322], [0.002, 3.953, -7.312], [-4.11, 8.026, -7.229], [-4.278, 4.114, -7.111], [3.892, 4.025, -7.083], [-0.008, 2.032, -5.665], [-8.033, 5.974, -5.687], [-8.002, 9.935, -5.714], [0.004, 6.008, -5.746], [-4.031, 6.078, -5.658], [-6.02, 10.033, -4.257], [-2.007, 6.02, -4.257], [-6.02, 6.02, -4.257], [2.007, 2.007, -4.257], [-2.007, 2.007, -4.257], [-10.033, 8.027, -2.838], [-2.007, 8.027, -2.838], [-6.02, 8.027, -2.838], [2.007, 4.013, -2.838], [-2.007, 4.013, -2.838], [-4.013, 8.027, -1.419], [0.0, 4.013, -1.419], [-4.013, 4.013, -1.419], [-8.027, 8.027, -1.419], [4.013, 4.013, -1.419], [-8.027, 6.02, 0.0], [0.0, 6.02, 0.0], [-4.013, 6.02, 0.0], [-8.027, 10.033, 0.0], [0.0, 2.007, 0.0], [-2.007, 6.02, 1.419], [2.007, 2.007, 1.419], [-2.007, 2.007, 1.419], [-6.02, 6.02, 1.419], [-6.02, 10.033, 1.419], [-2.007, 8.027, 2.838], [2.007, 4.013, 2.838], [-2.007, 4.013, 2.838], [-6.02, 8.027, 2.838], [-10.033, 8.027, 2.838], [0.0, 4.013, 4.257], [-8.027, 8.027, 4.257], [4.013, 4.013, 4.257], [-4.013, 4.013, 4.257], [-4.013, 8.027, 4.257], [0.016, 6.018, 5.748], [-7.927, 10.01, 5.714], [-0.03, 2.014, 5.667], [-4.076, 6.038, 5.656], [-7.983, 6.027, 5.687], [1.994, 2.138, 7.084], [-6.021, 6.116, 7.226], [-2.112, 6.285, 7.107], [-1.944, 2.014, 7.316], [-5.877, 9.849, 7.318], [-2.352, 8.251, 8.797], [2.204, 3.986, 8.826], [-5.222, 7.88, 8.867], [-0.154, 6.512, 9.05], [-8.616, 7.233, 9.028], [-2.999, 5.056, 9.054], [-7.804, 9.951, 9.082], [-10.744, 8.878, 9.074], [-0.79, 3.459, 9.056], [-6.729, 6.446, 11.107], [-3.608, 7.302, 11.127], [-2.245, 1.983, 11.211], [0.846, 2.848, 11.179], [-5.835, 9.57, 11.215], [-8.097, 11.766, 11.196], [-4.523, 4.201, 11.193], [-1.35, 5.097, 11.261], [-8.972, 8.676, 11.282], [-4.03, 9.116, 12.342], [-4.943, 6.006, 12.366], [-7.146, 8.209, 12.382], [-0.484, 1.536, 12.412], [0.446, 4.656, 12.4], [-2.712, 3.752, 12.412], [-1.827, 6.891, 12.41], [-10.309, 7.322, 12.424], [-9.405, 10.458, 12.448], [-5.38, 7.77, 13.818], [-6.279, 4.664, 13.818], [-8.503, 6.878, 13.849], [-3.162, 5.558, 13.837], [-0.925, 3.315, 13.86], [2.197, 4.207, 13.851], [-0.032, 6.448, 13.856], [-10.741, 9.118, 13.858], [-7.613, 10.009, 13.868], [-4.485, 4.224, 15.13], [-1.361, 5.116, 15.137], [-6.708, 6.453, 15.129], [-3.59, 7.35, 15.129], [-8.938, 8.671, 15.145], [-5.811, 9.567, 15.141], [0.869, 2.884, 15.151], [-8.046, 11.797, 15.151], [-2.249, 1.998, 15.148], [-4.028, 9.131, 16.506], [-4.924, 6.014, 16.505], [-10.272, 7.341, 16.52], [-7.149, 8.236, 16.514], [-0.462, 1.55, 16.516], [-9.382, 10.466, 16.522], [-2.697, 3.784, 16.512], [0.429, 4.676, 16.514], [-1.807, 6.906, 16.508], [-6.252, 4.684, 17.848], [-3.134, 5.576, 17.847], [-8.477, 6.908, 17.856], [-5.361, 7.8, 17.853], [-10.707, 9.137, 17.852], [-7.587, 10.027, 17.853], [-0.902, 3.347, 17.849], [2.219, 4.233, 17.853], [-0.01, 6.47, 17.847], [-5.796, 9.591, 19.2], [-6.691, 6.474, 19.195], [-8.024, 11.82, 19.19], [-8.917, 8.696, 19.196], [-2.23, 2.016, 19.185], [0.892, 2.906, 19.184], [-4.463, 4.248, 19.187], [-1.34, 5.138, 19.185], [-3.572, 7.371, 19.191], [-4.017, 9.153, 20.572], [-4.901, 6.037, 20.569], [-10.251, 7.363, 20.563], [-7.133, 8.257, 20.574], [-0.437, 1.573, 20.552], [-9.351, 10.49, 20.558], [-2.676, 3.804, 20.549], [0.447, 4.696, 20.551], [-1.783, 6.928, 20.562]]}}], "notes_on_the_results": {"notes": ["the search could add or remove atoms at the chemical potentials given, as if from a reservoir, and the interface energy includes what that gained; had the two crystals been their only source, with pure elements left over, the same cells would give 2.10 J/m², or less if those elements reacted in turn"]}, "run_times": ["structure search with the learned potential PET-MAD, 3 runs (103 to 181 atoms): 588 to 757 s each on 16 vCPUs (AMD EPYC).", "r²SCAN relaxation in our DFT code, 2 runs (103 to 172 atoms): 194 to 267 s each on 16 vCPUs (AMD EPYC, Intel Xeon).", "r²SCAN single point in our DFT code (103 atoms): 917 s on 16 vCPUs (AMD EPYC).", "r²SCAN single point in our DFT code (172 atoms): 354 s on 16 vCPUs (AMD EPYC)."]}